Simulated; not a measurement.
{"formula": "PbSe", "space_group": "P6_3/mmc", "property": "spin–orbit splittings at the band edges", "method": {"name": "r²SCAN with spin–orbit coupling", "program": "dft", "known_error": "In our tests on 11 semiconductors with no atom heavier than tellurium, r²SCAN's split-off energies were typically 5% under the measured ones (in Carrier and Wei, arXiv:cond-mat/0403409), while its gaps are usually too narrow, and its spin splittings have had only one test against measurement (Sakano et al., arXiv:1205.3005)."}, "notes": ["The bands, and so the gap, were made self-consistent with spin–orbit coupling, with no atom moved.", "The remaining notes are on the crystal's structure and ground state.", "Without spin–orbit coupling, the gap in r²SCAN+rVV10 of a compound of Pb, Bi or Po can be far wider than the real one, as it is in PbTe and Bi₂Te₃.", "With spin–orbit coupling a gap in r²SCAN+rVV10 is usually too narrow, so it needn't be nearer the real one than the gap without."], "values": {"r²SCAN_gap_without_the_coupling_eV": 0.18, "r²SCAN_gap_with_the_coupling_eV": 0.0}, "measured": ["Measured on PbSe (halite, Fm-3m): band gap 0.27 eV.", "Measured on PbSe (Fm-3m): band gap 0.27 eV (approximate)."], "structure": {"cell": {"a": 4.196, "c": 7.605}, "sites": [["Pb", "2c", "1/3", "2/3", 0.25], ["Se", "2a", 0, 0, 0]], "relaxed_in": "r²SCAN+rVV10", "starting_structure": "a calculated one from the Alexandria database"}, "ground_state": {"method": "r²SCAN+rVV10", "program": "dft", "energy_above_hull_meV_per_atom": 96, "magnetic_order": "none"}, "notes_on_the_results": {"notes": ["With the coupling any gap is under 0.05 eV in this functional, so there are no band edges to tell of.", "The remaining notes are on the crystal's structure and ground state.", "The crystal lies 96 meV per atom above another structure of this formula, a measured one (COD 9011360) in space group Fm-3m."]}, "run_times": {"this_property": ["r²SCAN single point, 2 runs (4 atoms): 3 s (108 k-points) and 4 s (405 k-points) on 4 vCPUs (AMD EPYC).", "r²SCAN single point with band energies, 3 runs (4 atoms, 256 k-points): from 4 s (bands at 5 k-points) to 7 s (bands at 109 k-points) on 4 vCPUs (AMD EPYC), summing to 16 s.", "r²SCAN+SOC single point with band energies (4 atoms, 196 k-points, with a search for the band edges over many further k-points): 5 s on 16 vCPUs (AMD EPYC).", "Together these used 2.9 vCPU-minutes."]}}